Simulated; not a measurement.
{"formula": "Be2TeSe", "space_group": "I-42d", "property": "point defect", "of": {"defect": "Be vacancy"}, "method": {"name": "HSE06 supercell at one k-point, with the atoms held where r²SCAN left them after a search in PBEsol, and corrected for its size", "program": "VASP 6.6.1, with our DFT code for the band gap and the permittivities, and pydefect 0.10.1 for the correction", "known_error": "This sort of defect wasn't checked systematically, but donors' levels deeper than 0.1 eV were 0.3 eV from measured ones on average, and anion vacancies' 0.5 eV; it binds localised holes less deeply than our study in r²SCAN, by up to 2 eV in the widest gaps."}, "notes": ["Each charge's spin was chosen at a k-point that splits degenerate levels, and in PBEsol unless another came close there, so a higher one may be the true one. Only the nearest neighbours are listed, so longer bonds may be left out.", "The remaining notes are on the crystal's structure and ground state.", "The gap in r²SCAN is typically 20 to 30% too narrow, by our tests.", "With spin–orbit coupling a gap in r²SCAN is usually too narrow, so it needn't be nearer the real one than the gap without."], "caution": "Some of these results are doubtful; see the notes after them.", "structure": {"cell": {"a": 5.412, "c": 10.811}, "sites": [["Be", "8d", 0.2779, 0.25, 0.125], ["Te", "4a", 0, 0, 0], ["Se", "4b", 0, 0, 0.5]], "relaxed_in": "r²SCAN", "starting_structure": "a calculated one from the Alexandria database"}, "values": {"host_band_gap_eV": 2.95, "stable_charges": null, "transition_levels": [{"charges": "+1/0", "above_valence_band_eV": null, "below_conduction_band_eV": null}, {"charges": "0/-1", "above_valence_band_eV": 0.58, "below_conduction_band_eV": 2.38}, {"charges": "-1/-2", "above_valence_band_eV": 1.19, "below_conduction_band_eV": 1.76}]}, "ground_state": {"method": "r²SCAN", "program": "our DFT code", "energy_above_hull_meV_per_atom": 28, "magnetic_order": "none"}, "notes_on_the_results": {"notes": ["Charges from +4 to −2 were calculated, in a supercell of 48 atoms whose images lie 10.1 Å apart. There, at one mean-value k-point, away from Γ, VASP relaxed 31 defect structures with PBEsol, and then, with r²SCAN, the best at each charge that the defect held. A relaxation stops, often at its first step in the second functional, once it is predicted to gain under 4 meV more in the first or 8 meV in the second, and that gain is counted. One that runs out of steps may have up to 50 meV left. The size correction (after Kumagai and Oba) uses a static permittivity of 8.0.", "VASP then ran HSE06 on six of the defect's structures and on the perfect cell, with the atoms held. Those are the states that were stable in r²SCAN or might become so, and the hybrid hasn't tested any other charge. The valence-band top is the perfect cell's highest level, moved by r²SCAN's step from its k-point to the true top, and the gap of 3.0 eV is HSE06's by our DFT code. These values leave out spin–orbit coupling, which narrows the ground state's gap by 0.19 eV.", "A carrier is widely spread in the hybrid. In so small a cell its exchange with itself and the size correction then make its level too deep, so that isn't settled.", "A charge of +2 isn't counted, since its last carriers are probably the band's own, which only so small a cell holds near the defect.", "As the Fermi level rises through the gap, the defect's charge seems to go from +2 to +1, then 0, then −1, then −2. (+2/+1) isn't settled, and came out 0.01 eV above the valence-band top and 2.95 eV below the conduction-band bottom. (+1/0) isn't settled, and came out 0.11 eV above the valence-band top and 2.84 eV below the conduction-band bottom. (0/−1) lies 0.58 eV above the valence-band top and 2.38 eV below the conduction-band bottom. (−1/−2) lies 1.19 eV above the valence-band top and 1.76 eV below the conduction-band bottom.", "Counting from the valence-band top, the study from r²SCAN's energies, in the same gap, has (0/−1) not settled; (−1/−2) at 1.43 eV. That study's energy at a charge of −1 isn't plain r²SCAN's, whose self-interaction tends to spread a carrier. The trapped hole's energy is taken from its orbital, as calculated in the same structure without that carrier.", "At a charge of −2, its 2 nearest Se (at first 2.26 Å away) move about 0.05 Å outwards, and its 2 nearest Te (at first 2.43 Å away) move about 0.05 Å inwards. At a charge of −1, with one unpaired electron and 66% of the atoms' spin on two Te, its 2 nearest Se (at first 2.26 Å away) move about 0.05 Å outwards, and its 2 nearest Te (at first 2.43 Å away) move about 0.05 Å inwards. At a charge of 0, with two unpaired electrons and 58% of the atoms' spin on two Te and one Se, its 2 nearest Se (at first 2.26 Å away) move about 0.05 Å outwards, and its 2 nearest Te (at first 2.43 Å away) move by under 0.05 Å on average. At a charge of +1, with one unpaired electron and 44% of the atoms' spin on one Se and one Te, its 2 nearest Se (at first 2.26 Å away) move about 0.15 Å outwards, and its 2 nearest Te (at first 2.43 Å away) move by 0.2 to 0.4 Å inwards, and two Te have formed a bond of 2.92 Å. At a charge of +2, one Te atom nearby moves 1.4 Å towards the site, and then has 1 Be at 2.63 Å, 1 Se at 2.65 Å and 1 Te at 2.84 Å.", "At a charge of +1 and 0 a carrier has a wide orbital, which in so small a cell gains up to 0.14 eV too much by exchange with itself, so it may be bound that much less. With self-interaction taken out, the study in r²SCAN traps a hole 1.43 eV from the valence-band top, at a charge of −1. Methods can differ by half an eV or more on such a carrier, even on one structure.", "At a charge of 0 or above, the vacancy's holes can bond the anions around it in many ways. So further starting structures brought those anions together, or moved one towards the empty site. The most promising new structures, if any, were also relaxed in r²SCAN, and count where it finds them clearly lower. A still lower one isn't ruled out. That near the valence-band top, and at so high a charge, (+2/+1) may not lie in the gap at all, given the error of the correction for the cell's size.", "HSE06 often makes so wide a gap too narrow, by a few tenths of an eV or, in the widest, by over 2 eV, so levels may lie further from one edge or both than is given, and one just inside the true gap may be missed."]}, "run_times": {"this_property": ["Our DFT code, r²SCAN single point (8 atoms, 75 k-points): 6 s on 4 vCPUs (Intel Xeon Platinum 8375C).", "Our DFT code, HSE06 single point with band energies (8 atoms, 75 k-points, bands at 1 k-point): 41 s on 16 vCPUs (AMD EPYC).", "Our DFT code, r²SCAN single point with band energies (8 atoms, 147 k-points, bands at 4 k-points): 9 s on 4 vCPUs (AMD EPYC).", "Our DFT code, r²SCAN DFPT Γ-point phonons, permittivity and Born charges with their ground state (8 atoms, 5×5×5 k-mesh, further k-points of its own for the field's response): 16 s on 16 vCPUs (AMD EPYC).", "pydefect, finite-size charge corrections, 41 runs: 2 to 4 s each on 4 vCPUs (AMD EPYC), summing to 99 s.", "Its runs, timed or not, include those on the perfect crystal, and the semilocal search for the defect's structures."]}}